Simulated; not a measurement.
{"formula": "BaSmCuS3", "space_group": "Cmcm", "property": "quasiparticle band gap", "method": {"name": "G₀W₀ from r²SCAN with our DFT code's correction for the incomplete basis, without phonons or spin–orbit coupling", "program": "Our DFT code, with the basis correction from", "known_error": "In our tests on 40 compounds of Cu, G₀W₀ from r²SCAN with the basis correction and the self-energy's diagonal alone missed 26 measured band gaps by 0.3 eV on average (by 14% in the median) and by 0.8 at worst, and was too wide in 6 and too narrow in 20. It lay from 0.19 eV below to 0.78 eV above the 14 measured optical gaps, which excitons can lower, and differed from them by 7% in the median. Spin–orbit coupling was included in those tests."}, "notes": ["Excitons absorb light below this gap: by some tens of meV in a covalent semiconductor, by up to several tenths of an eV in an oxide, and by 1 to 4 eV where molecular ions or separate groups, such as NO₂⁻ or VO₄³⁻, hold them.", "Coordinates of k are in the reciprocal axes of the conventional cell.", "The remaining notes are on the crystal's structure and ground state.", "Sm is calculated as trivalent, with its 4f electrons held in the core, so their moment and levels are left out. Its PAW file is pslibrary's, regenerated with an added f projector that was set by agreement with VASP.", "Sm's empty 4f level may really lie below the conduction band, and narrow the gap."], "caution": "The crystal's structure or ground state is in some doubt; see the notes after the results.", "values": {"band_gap_eV": 2.38, "gap_type": "indirect", "valence_top_at": "Γ", "conduction_bottom_at": "zone-boundary point k = (0, 1, 0)", "least_direct_gap_eV": 2.57, "least_direct_gap_at": "zone-boundary point k = (0, 1, 0)", "numerical_error_eV": 0.25, "quasiparticle_weight_at_valence_top": 0.72, "quasiparticle_weight_at_conduction_bottom": 0.8, "gap_between_the_same_states_in_r²SCAN_eV": 1.37, "gap_between_the_same_states_with_bare_exchange_eV": 9.6}, "structure": {"cell": {"a": 4.057, "b": 13.561, "c": 10.436}, "sites": [["Ba", "4c", 0, 0.2557, 0.25], ["Sm", "4a", 0, 0, 0], ["Cu", "4c", 0, 0.5317, 0.25], ["S", "4c", 0, 0.9331, 0.25], ["S", "8f", 0, 0.367, 0.5693]], "relaxed_in": "r²SCAN", "starting_structure": "a calculated one from the Open Quantum Materials Database"}, "ground_state": {"method": "r²SCAN", "program": "our DFT code", "energy_above_hull_meV_per_atom": 0, "band_gap_eV": 1.37, "magnetic_order_without_4f_moments": "none"}, "notes_on_the_results": {"notes": ["On 48 k-points, with the screening and the empty bands cut off at 100 eV, G₀W₀'s gap is an unconverged 1.97 eV between the final edge states. Extrapolating the mesh, from 24 and 48 points, changes that by +0.01 eV. Our DFT code's own correction for the incomplete basis, taken from two further runs on that finer mesh, one without it and one with it and with the program's own choice of bands and screening cutoff, changes it by +0.40 eV. The numerical error is about ±0.25 eV, mostly from the basis. The basis's share of that error isn't measured for this crystal, but is taken as 40% of the correction, and at least 0.25 eV.", "The compact d levels of Cu converge very slowly with the basis in GW, so where they form a band edge, the gap rests on our DFT code's correction for that basis, and may be off by a few tenths of an eV.", "The 4f electrons of Sm are held in the core, so this is the gap between the other bands, and any 4f level inside it is missed.", "As is usual, this G₀W₀ takes only the self-energy's diagonal, and linearises the quasiparticle equation. The weights Z are from the runs without the basis correction.", "Our DFT code gives the quasiparticle levels and their correction for the basis, and our own scripts extrapolate them in k-points and interpolate them onto a denser mesh of k-points.", "The remaining notes are on the crystal's structure and ground state.", "Learned potentials relaxed some other structures of this formula and put them higher, and DFT didn't calculate them, so one may still be lower."]}, "run_times": {"this_property": ["Our DFT code, G₀W₀@r²SCAN quasiparticle energies with their ground state, 2 runs (12 atoms, 710 bands, 100 eV screening cutoff): 17 s (24 k-points) and 26 s (48 k-points) on 16 vCPUs (AMD EPYC).", "Our DFT code, r²SCAN single point with band energies (12 atoms, 48 k-points, bands at 11 k-points): 15 s on 4 vCPUs (Intel Xeon).", "Our DFT code, G₀W₀@r²SCAN quasiparticle energies without the basis correction, with their ground state (12 atoms, 48 k-points, 710 bands, 100 eV screening cutoff): 1.8 min on 4 vCPUs (Intel Xeon).", "Our DFT code, G₀W₀@r²SCAN quasiparticle energies with the basis correction, with their ground state (12 atoms, 48 k-points, 411 bands, 100 eV screening cutoff): 80 s on 4 vCPUs (Intel Xeon).", "Together these used 25 vCPU-minutes."]}}